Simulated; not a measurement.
{"formula": "Ti6IrPd", "space_group": "Pm-3", "property": "magnetic moments under pressure", "method": {"name": "r²SCAN, from cells of slightly less and more volume with the shape and atoms relaxed, at 0 K", "program": "dft", "known_error": "In our tests of r²SCAN on three strongly magnetic metals, the net moment's fall with pressure was within 12% of the measured one in two of them, but three times too small in YFe₂, and in 29 crystals whose d ln m/d ln V was 1 or more, another meta-GGA found no magnetic order in half, and typically differed by a factor of two in the rest."}, "notes": ["The values leave out spin–orbit coupling."], "caution": "The crystal's structure or ground state is in some doubt; see the notes after the results.", "values": {"log_moment_slope_with_log_volume": 1.57, "hydrostatic_bulk_modulus_GPa": 159}, "structure": {"cell": {"a": 5.028}, "sites": [["Ti", "6f", 0.248, 0, 0.5], ["Ir", "1a", 0, 0, 0], ["Pd", "1b", 0.5, 0.5, 0.5]], "relaxed_in": "r²SCAN", "starting_structure": "a calculated one from the Open Quantum Materials Database"}, "ground_state": {"method": "r²SCAN", "program": "dft", "energy_above_hull_meV_per_atom": 1, "magnetic_order": "ferrimagnetic"}, "notes_on_the_results": {"notes": ["With 2% less and more volume (steps of 0.02 in ln V), and the shape and atoms relaxed, in the same magnetic order, the pressure changes by +3.31 and −3.04 GPa, which is a bulk modulus of 159 GPa.", "The integral of the spin density's size, which is 0.38 μB per atom, changes by −3.11% when squeezed and by +3.19% when stretched, so d ln m/d ln V is 1.57. The net moment changes by −0.022 and +0.021 μB per formula unit.", "The remaining notes are on the crystal's structure and ground state.", "DFT often gives a metal weak moments that the real one lacks, so this one's may not be real."]}, "run_times": {"this_property": ["r²SCAN relaxation in a fixed cell, 6 runs (8 atoms, 686 k-points, spin-polarised): from 17 s (1 step) to 27 s (3 steps) on 16 vCPUs (AMD EPYC), summing to 2.3 min."]}}